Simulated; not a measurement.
{"formula": "Cs2Li4SbAs", "space_group": "Pmm2", "property": "relaxed structure and formation energy", "method": {"name": "r²SCAN+rVV10", "program": "dft"}, "notes": ["A learned potential took the relaxation's first steps, and DFT finished it. No distortion of lower symmetry was looked for, except any that an order of spins or orbitals brings, so the crystal may be unstable against one.", "The values with spin–orbit coupling rest on a further run, with no atom moved. All the others leave it out.", "The hull is built from a list of measured and predicted phases of these elements, in the same method. Most of those were relaxed by a learned potential and then loosely by DFT, which in a few left the potential's cell as it was.", "A label such as Cs1 counts that element's sites, in the structure's order.", "Our list of phases has no other structure of this formula, so none was compared.", "Without spin–orbit coupling, a narrow gap in r²SCAN+rVV10 of a compound of Sb, Te, Hg or Tl can be too wide as well as too narrow."], "structure": {"cell": {"a": 4.631, "b": 7.238, "c": 6.887}, "sites": [["Cs", "1a", 0, 0, 0], ["Cs", "1d", 0.5, 0.5, 0.1928], ["Li", "2g", 0, 0.1766, 0.5054], ["Li", "2h", 0.5, 0.3015, 0.6626], ["Sb", "1b", 0, 0.5, 0.7265], ["As", "1c", 0.5, 0, 0.4583]], "relaxed_in": "r²SCAN+rVV10", "before_relaxation": {"source": "a calculated one from the Open Quantum Materials Database", "space_group": "Pmm2", "cell": {"a": 4.633, "b": 7.248, "c": 6.883}, "sites": [["Cs", "1a", 0, 0, 0], ["Cs", "1d", 0.5, 0.5, 0.1956], ["Li", "2g", 0, 0.1771, 0.5074], ["Li", "2h", 0.5, 0.3017, 0.6641], ["Sb", "1b", 0, 0.5, 0.7303], ["As", "1c", 0.5, 0, 0.4602]]}}, "values": {"formation_energy_eV_per_atom": -0.704, "energy_above_hull_meV_per_atom": 24, "cohesive_energy_eV_per_atom": 2.44, "band_gap_eV": 1.06, "gap_is_direct": true, "least_direct_gap_eV": 1.06, "density_g_per_cm3": 3.53, "volume_Å3_per_atom": 28.86, "magnetic_order": "none", "formation_energy_with_spin_orbit_eV_per_atom": -0.705, "band_gap_with_spin_orbit_eV": 1.03, "least_direct_gap_with_spin_orbit_eV": 1.03, "dimensions_of_bonding": 3, "is_polar": true, "nearest_neighbours_Å": {"Li–Li": 2.56, "Li–As": 2.6, "Li–Sb": 2.76, "Cs–Li": 3.54}, "neighbours": {"Cs1": "8 Li (2 at 3.64, 2 at 3.71 and 4 at 3.94 Å), 2 As at 3.91 Å, 2 Sb at 4.08 Å and 6 Cs (4 at 4.50 and 2 at 4.63 Å) [2 more As at 4.39 Å]", "Cs2": "8 Li (2 at 3.54, 2 at 3.92 and 4 at 3.93 Å), 4 Sb (2 at 3.96 and 2 at 4.34 Å), 2 As at 4.05 Å and 6 Cs (4 at 4.50 and 2 at 4.63 Å)", "Li1": "3 Li (1 at 2.56 and 2 at 2.71 Å), 2 As at 2.66 Å, 1 Sb at 2.79 Å and 4 Cs (1 at 3.64, 1 at 3.71 and 2 at 3.93 Å)", "Li2": "1 As at 2.60 Å, 3 Li (2 at 2.71 and 1 at 2.87 Å), 2 Sb at 2.76 Å and 4 Cs (1 at 3.54, 1 at 3.92 and 2 at 3.94 Å)", "Sb": "6 Li (4 at 2.76 and 2 at 2.79 Å) and 4 Cs (2 at 3.96 and 2 at 4.08 Å) [2 more Cs at 4.34 Å]", "As": "6 Li (2 at 2.60 and 4 at 2.66 Å) and 4 Cs (2 at 3.91 and 2 at 4.05 Å)"}, "lowest_mixture_of_other_formulas": [{"formula": "Li3As", "space_group": "P6_3/mmc", "share_of_atoms": 0.5, "formation_energy_eV_per_atom": -0.815, "structure_is_from": "the Materials Project"}, {"formula": "CsLi2Sb", "space_group": "Pmmn", "share_of_atoms": 0.25, "formation_energy_eV_per_atom": -0.703, "structure_is_from": "OQMD"}, {"formula": "Cs3Sb", "space_group": "Pmmn", "share_of_atoms": 0.25, "formation_energy_eV_per_atom": -0.578, "structure_is_from": "our own calculations"}], "energy_above_that_mixture_meV_per_atom": 24}, "notes_on_the_results": {"notes": ["The formation energy is relative to bcc Cs, bcc Li, rhombohedral Sb and grey As.", "No moments survive from a start with parallel spins.", "The band gap is direct, at Γ."], "on_the_method": {"known_error": "On compounds with a large volume per atom in our tests, it missed measured formation enthalpies by 0.06 eV per atom and volumes by 1.7% on average. Its competing phases and elements may have used any of our builds. Put on one zero, their energies agreed within 0.13 meV per atom in nine of ten, but about one magnetic run in fifty ended in another state."}}, "run_times": {"relaxation_and_ground_state": ["The learned potential PET-MAD, first guess at the structure, which DFT may not use (8 atoms): 10 s on 4 vCPUs (AMD EPYC).", "r²SCAN+rVV10 single point, 3 runs (8 atoms): from 4 s (24 k-points) to 13 s (200 k-points) on 4 vCPUs, summing to 30 s.", "r²SCAN+rVV10 relaxation (8 atoms, 90 k-points, 5 steps): 8 s on 16 vCPUs (AMD EPYC).", "r²SCAN+rVV10 single point with band energies (8 atoms, 48 k-points, bands at 84 k-points): 9 s on 16 vCPUs (Intel Xeon).", "r²SCAN+rVV10 single point with band energies (8 atoms, 48 k-points, bands at 5 k-points): 10 s on 4 vCPUs (AMD EPYC).", "r²SCAN+rVV10+SOC single point with band energies (8 atoms, 24 k-points, bands at 12 k-points): 4 s on 16 vCPUs (AMD EPYC).", "Together these used 8.9 vCPU-minutes."]}}